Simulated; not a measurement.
{"formula": "DyOF", "space_group": "R-3m", "property": "point defect", "of": {"defect": "O on F's site"}, "method": {"name": "r²SCAN supercell at one k-point, searched from several starting structures in PBEsol, relaxed in VASP, given its energies by single points in our DFT code, corrected for its size, and set against HSE06's band edges", "program": "VASP 6.6.1 for the supercells' structures, with our DFT code for their energies, our DFT code for the band edges and the permittivity, and pydefect 0.10.1 for the correction", "known_error": "This sort of defect wasn't checked systematically, but donors' levels deeper than 0.1 eV were 0.4 eV from measured ones on average, and anion vacancies' 0.6 eV; formation energies were 0.5 eV off for Schottky and Frenkel pairs, nearly all in halides, and a like calculation of neutral oxygen vacancies was 0.8 eV off. All those tests but the oxygen vacancies' had VASP's energies for the supercells, and not our DFT code's. The cells weren't relaxed again in our DFT code, which would usually change the energies only slightly. A capture's relaxation and emission peak are more sensitive to that."}, "notes": ["Charges from +3 to −1 were calculated, in a supercell of 66 atoms whose images lie 10.0 Å apart. There, at one mean-value k-point, away from Γ, VASP relaxed 16 defect structures with PBEsol, and then, with r²SCAN, the best at each charge that the defect held. A relaxation stops, often at its first step in the second functional, once it is predicted to gain under 4 meV more in the first or 8 meV in the second, and that gain is counted. One that runs out of steps may have up to 50 meV left. The size correction (after Kumagai and Oba) uses a static permittivity of 11.8 to 12.5 by axis.", "Aligned by the mean electrostatic potential, HSE06's valence-band top lies 0.73 eV below r²SCAN's, and its conduction-band bottom 0.37 eV above r²SCAN's, whose gap is 5.56 eV with the supercell's settings. The 4f electrons of Dy are held in the core, so any band edge, level or trapping that they would bring is left out. Unless it is said below, a deep level stays put while those edges move, so its depth changes by that edge's shift.", "The remaining notes are on the crystal's structure and ground state.", "Dy is calculated as trivalent, with its 4f electrons held in the core, so their moment and levels are left out. Its PAW file is pslibrary's, regenerated with an added f projector that was set by agreement with VASP.", "The gap in r²SCAN is usually too narrow, but the 4f levels that are left out, above all Pr's and Tb's, can really lie inside a wide gap, and make the real one narrower still."], "caution": "Some of these results are doubtful; see the notes after them.", "structure": {"cell": {"a": 3.789, "c": 18.845}, "sites": [["Dy", "6c", 0, 0, 0.2417], ["O", "6c", 0, 0, 0.1213], ["F", "6c", 0, 0, 0.3696]], "relaxed_in": "r²SCAN", "starting_structure": "a calculated one from the Materials Project"}, "values": {"host_band_gap_eV": 6.66, "stable_charges": null, "transition_levels": [{"charges": "+2/+1", "above_valence_band_eV": null, "below_conduction_band_eV": null}, {"charges": "+1/-1", "above_valence_band_eV": 1.4, "below_conduction_band_eV": 5.27}], "formation_energy_with_fermi_level_at_valence_band_top_eV": {"+2": null, "+1": null, "0": 1.54, "-1": 2.77}, "formation_energy_with_fermi_level_in_mid_gap_eV": -0.56, "growth_for_these_energies": {"favours_the_defect": "most", "chemical_potentials_from_elements_at_0_K_eV": {"O": -1.1, "F": -3.55}, "in_equilibrium_with": ["O₂ gas at 1000 K and 1 bar", "solid Dy₂O₃ from the Materials Project"]}, "opposite_growth": {"chemical_potentials_from_elements_at_0_K_eV": {"O": -6.69, "F": -6.09}, "in_equilibrium_with": ["elemental Dy", "solid Dy₃O₂F₅ (structure by analogy)"], "adds_to_formation_energy_eV": 3.05}, "unpaired_electrons": {"+2": null, "+1": null, "-1": 0}, "capture_of_a_carrier": {"charge_before": 0, "captures": "electron", "zero_phonon_line_eV": 5.43, "relaxation_energy_eV": 1.37, "mean_phonon_energy_meV": 44, "huang_rhys_factor": 31.4, "classical_barrier_to_nonradiative_capture_eV": 2.99, "emission_peak_if_radiative_eV": 4.05, "emission_width_at_300_K_eV": 0.7}}, "ground_state": {"method": "r²SCAN", "program": "our DFT code", "energy_above_hull_meV_per_atom": 0, "magnetic_order_without_4f_moments": "none"}, "notes_on_the_results": {"notes": ["The formation energies and levels are from single points in our DFT code with r²SCAN, at the same k-point, on the structures that VASP relaxed: the perfect cell's and the defect's at charges of +3, +2, +1, 0 and −1. The elements' energies are our DFT code's too, as the chemical potentials are. The structures, the spins, the orbitals that decide which states count and the relaxation that follows a capture are VASP's. So are r²SCAN's own gap and band edges above, and the energy by which the perfect crystal traps a carrier, which therefore compares only roughly with the energies here. Our DFT code holds the 4f electrons of Dy in the core too, with an f projector that was set by agreement with VASP.", "The level (+1/−1) takes more than one electron at once (negative U), and there the charge 0 lies 0.16 eV higher.", "At a charge of −1, it has 4 Dy at 2.28 Å, 3 F at 2.68 Å and 3 O at 2.76 Å, where F had 4 Dy at 2.42 Å, 3 F at 2.58 Å and 3 O at 2.71 Å. At a charge of +1, it has 1 O at 1.49 Å, 2 Dy at 2.19 Å and 2 F at 2.64 Å, where F had 4 Dy at 2.42 Å, 3 F at 2.58 Å and 3 O at 2.71 Å (of which 2 Dy are now 3.19 to 3.53 Å away, 2 O are now 3.18 Å away and 1 F is now 3.49 Å away), and lies 1.3 Å off the site. At a charge of +2, with one unpaired electron and 71% of the atoms' spin on two O, it has 3 O at 1.40 to 2.87 Å, 2 Dy at 2.28 Å and 2 F at 2.65 to 2.67 Å, where F had 4 Dy at 2.42 Å, 3 F at 2.58 Å and 3 O at 2.71 Å (of which 2 Dy are now 3.08 to 3.10 Å away and 1 F is now 3.17 Å away), and lies 0.9 Å off the site.", "At a charge of 0 the defect can capture an electron from the conduction-band bottom, which frees 5.43 eV. The atoms then move, by 3.4 amu^½ Å in mass-weighted distance, and give 1.37 eV to phonons, so the emission peaks at 4.05 eV. Of that relaxation, 0.46 eV is the correction for the cell's size, mostly for the ions' polarisation beyond it. The motion and its forces are only those within the cell. By the forces that set off that motion, the phonons' mean energy is 44 meV, and so the Huang–Rhys factor is 31. That makes the band 0.58 eV wide at half its height in the cold, and 0.70 eV at 300 K. The two states' parabolas cross 3.0 eV up, which is the classical barrier to capture without light. Any error in HSE06's gap passes into these energies. This capture is at the level (0/−1), 1.24 eV above the valence-band top and 5.43 eV below the conduction-band bottom. That isn't among the levels above, since the state at a charge of 0 misses being stable by 0.16 eV where it comes nearest. In that state, with one unpaired electron and 82% of the atoms' spin on two O, it has 4 Dy at 2.34 to 2.46 Å, 3 O at 2.53 to 2.77 Å and 3 F at 2.64 to 2.70 Å, where F had 4 Dy at 2.42 Å, 3 F at 2.58 Å and 3 O at 2.71 Å. Stiff modes rule the phonons' mean energy, so the Huang–Rhys factor is a lower bound. The electron is taken from its band's edge, though by this method it first traps itself in this crystal, by perhaps 0.67 eV, which would lower the zero-phonon line by as much. In our tests in GaN, this method's emission peaks were 0.15 to 0.9 eV too low.", "F₂ and O₂ are taken as no richer than at 1000 K and 1 bar, and all else is at 0 K. With the Fermi level near enough to the valence-band top, or less than 3.89 eV below the conduction-band bottom, its energy is below zero, so it would form until it had pushed the Fermi level back.", "By this method, the last hole at a charge of +2 is bound hardly more deeply, if at all, than one that traps itself in the perfect crystal, which gains 0.93 eV with its self-interaction avoided. So it may belong or pass to the host, and that charge may not be stable. Only the nearest neighbours are listed, so longer bonds may be left out. HSE06 often makes so wide a gap too narrow, by a few tenths of an eV or, in the widest, by over 2 eV, so levels may lie further from one edge or both than is given, and one just inside the true gap may be missed. The edges' error also passes into the formation energies of charged states, and of those with a shallow or localised carrier.", "With two or more holes, this defect may have a lower structure than the search found, since the atoms around it can then bond or move in more ways than were tried. So the values that this is likeliest to change aren't given, and the others are for the structures that were found."]}, "run_times": {"this_property": ["Our DFT code, r²SCAN single point (6 atoms, 108 k-points): 5 s on 4 vCPUs (Intel Xeon).", "Our DFT code, HSE06 single point with band energies (6 atoms, 64 k-points, bands at 2 k-points): 18 s on 16 vCPUs (AMD EPYC).", "Our DFT code, r²SCAN single point with band energies (6 atoms, 256 k-points, bands at 4 k-points): 9 s on 4 vCPUs (AMD EPYC).", "Our DFT code, r²SCAN DFPT Γ-point phonons, permittivity and Born charges with their ground state (6 atoms, 108 k-points): 36 s on 4 vCPUs (AMD EPYC 9R45).", "pydefect, finite-size charge corrections, 19 runs: 2 to 3 s each on 4 vCPUs (AMD EPYC), summing to 50 s.", "Our DFT code, r²SCAN single point, 6 runs (66 atoms, 1 k-point): from 10 s to 22 s (spin-polarised, charged cell) on 16 vCPUs (Intel Xeon), summing to 91 s.", "Its runs, timed or not, include those on the perfect crystal, and any on an element, but not those behind its hull of competing phases."]}}